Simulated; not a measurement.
{"material": "Ga0.75Sc0.25N with O on 6.25% of the anion sites and compensating vacancies on 2.08% of the cation sites, stress-free", "series": ["Wurtzites with 3 O on anion sites and 1 cation vacancy, in a cell of 48 formula units, stress-free: the host changes", "Ga0.75Sc0.25N with 3n O on anion sites and n cation vacancies, in a cell of 48 formula units, stress-free: the number n changes"], "method": "Plane-wave PAW DFT in our DFT code, with static nuclei, in a neutral periodic cell of 48 formula units, Ga35Sc12N45O3. Structures were searched with the learned potential PET-MAD, which also proposed the steps, and relaxed on r²SCAN+rVV10's forces at the k-point (¼, ¼, ¼). Values in r²SCAN, PBEsol and LDA are each relaxed again in that functional, on its own lattice, and HSE06's are single points on the r²SCAN+rVV10 structures. Energies, gaps and charges are taken on four k-points that include Γ, after a search for lower electronic states, which also tries spin in the main method, and in the others if the gap is narrow. A gap is between the last filled and the first empty level there, a defect's included. The smooth cutoff is centred at 570 eV, or 510 eV in HSE06. The cell's size and c/a are free, and it keeps its hexagonal or cubic shape. The cations are in one fixed quasi-random arrangement. Coordinations are Hoppe's effective ones, with their weighted bond lengths. PET-MAD tried each compensating vacancy or guest anion on each site in turn, separately in each stress-free phase. The layered structure is the wurtzite's own cell, relaxed with each column's mean buckling held at zero, so it needn't be a minimum. Rock salt and zinc blende have a quasi-random arrangement of their own. Two cells' levels are lined up by the mean electrostatic potential at their N atoms. There is no vibrational, surface or interface energy.", "known_errors": ["The checks against measurements give mean differences, for r²SCAN+rVV10 unless another method is named. Our marks were set beforehand. A value's is in brackets, and changes between compositions or stresses have to be within 50% of their size, with 80% going the right way.", "The lattice constant a, against AlScN and GaScN films: 0.8% off on 13 values (mark 1%); the changes are 31% off; 9 of 9 go the right way. This met our marks.", "The ratio c/a, against AlScN, AlBN, GaScN and ZnMgO films: 0.9% off on 20 values (mark 1.5%); the changes are 33% off; 12 of 12 go the right way. This met our marks.", "The HSE06 gap, against AlScN, AlBN, AlYN and ZnMgO films: 12% off on 13 values (mark 10%); the changes are 39% off; 7 of 8 go the right way. This missed our marks.", "The dopant's share past which rock salt is lower than wurtzite, against where it first appears in films: 33% off on 4 values (mark 25%). This missed our marks. It's 49% against 35 to 40% in AlScN, 37% against 58% in ZnMgO, and 19% against 30% in AlCrN.", "Other dopants weren't checked, nor the effects of vacancies or strain.", "VASP's r²SCAN+rVV10 differs by 1% on 7 energies (of 339 meV per formula unit on average).", "In undoped crystals, on 33 energies (of 350 meV per formula unit on average), the differences from the RPA are 3% for r²SCAN+rVV10, 5% for r²SCAN, 9% for PBEsol, 6% for LDA and 4% for HSE06.", "A doped cell's stress-free phases are searched twice, the second time harder. So a lower form may remain.", "Another quasi-random arrangement of the dopants changed 36 energies between phases by 5% on average, and 27 meV per formula unit at most."], "energy_over_the_wurtzite_phase_meV_per_formula_unit": {"layered hexagonal (held flat)": {"r²SCAN+rVV10": 243.5, "r²SCAN": 254.5, "PBEsol": 224.9, "LDA": 227.0, "HSE06": 253.4, "methods_agree_on_the_sign": "yes"}, "rock salt": {"r²SCAN+rVV10": 423.4, "r²SCAN": 478.8, "PBEsol": 402.3, "LDA": 395.6, "HSE06": 491.0, "methods_agree_on_the_sign": "yes"}, "zinc blende": {"r²SCAN+rVV10": 50.2, "r²SCAN": 50.0, "PBEsol": 45.4, "LDA": 45.7, "HSE06": 55.3, "methods_agree_on_the_sign": "yes"}}, "lowest_of_these": {"r²SCAN+rVV10": "wurtzite", "r²SCAN": "wurtzite", "PBEsol": "wurtzite", "LDA": "wurtzite", "HSE06": "wurtzite"}, "changes": {"from": "GaN with Sc on 25% of the cation sites, stress-free", "the layered hexagonal (held flat) phase's energy over the wurtzite phase's, in meV per formula unit": {"r²SCAN+rVV10": -24.7, "r²SCAN": -24.3, "PBEsol": -23.4, "LDA": -25.1, "HSE06": -22.7, "methods_agree_on_the_sign": "yes"}, "the rock salt phase's energy over the wurtzite phase's, in meV per formula unit": {"r²SCAN+rVV10": -49.0, "r²SCAN": -50.0, "PBEsol": -44.5, "LDA": -48.0, "HSE06": -45.8, "methods_agree_on_the_sign": "yes"}, "the zinc blende phase's energy over the wurtzite phase's, in meV per formula unit": {"r²SCAN+rVV10": -1.7, "r²SCAN": -1.6, "PBEsol": -1.4, "LDA": -1.4, "HSE06": -1.3, "methods_agree_on_the_sign": "too close to tell"}, "the wurtzite phase's gap, in eV": {"r²SCAN+rVV10": -0.66, "r²SCAN": -0.68, "PBEsol": -0.66, "LDA": -0.68, "HSE06": -0.63, "methods_agree_on_the_sign": "yes"}, "the wurtzite phase's last filled and first empty levels, in eV": {"HSE06": [0.64, 0.01]}}, "phases": {"wurtzite": {"search": "PET-MAD relaxed 251 starts, of which 242 kept this phase, and r²SCAN+rVV10 refined 11.", "r²SCAN+rVV10": {"a_A": 3.267, "c_A": 5.191, "c_over_a": 1.589, "mean_u": 0.3844, "least_and_most_buckling_of_a_column_A": [0.46, 0.65], "volume_per_cation_site_A3": 23.99, "by_element": {"Ga": {"coordination": 4.0, "bond_A": 1.951, "bader_charge_e": 1.66}, "Sc": {"coordination": 4.0, "bond_A": 2.066, "bader_charge_e": 1.91}, "N": {"coordination": 3.9, "bond_A": 1.976, "bader_charge_e": -1.71}, "O": {"coordination": 3.0, "bond_A": 1.935, "bader_charge_e": -1.34}}}, "r²SCAN": {"a_A": 3.274, "c_A": 5.205}, "PBEsol": {"a_A": 3.269, "c_A": 5.195}, "LDA": {"a_A": 3.24, "c_A": 5.146}, "gap_eV": {"r²SCAN+rVV10": 2.17, "r²SCAN": 2.15, "PBEsol": 1.72, "LDA": 1.91, "HSE06": 3.03}, "lowest_sites_found": [{"what": "cation vacancy", "bonded_sites": ["N", "O", "O", "O"]}, {"what": "O", "bonded_sites": ["Ga", "Ga", "Sc", "vacancy"], "nearest_vacancy_A": 2.0}, {"what": "O", "bonded_sites": ["Ga", "Ga", "Ga", "vacancy"], "nearest_vacancy_A": 2.0}, {"what": "O", "bonded_sites": ["Sc", "Sc", "Sc", "vacancy"], "nearest_vacancy_A": 2.0}]}, "layered hexagonal (held flat)": {"r²SCAN+rVV10": {"a_A": 3.415, "c_A": 4.555, "c_over_a": 1.334, "mean_u": 0.5, "least_and_most_buckling_of_a_column_A": [0.0, 0.0], "volume_per_cation_site_A3": 23.01, "by_element": {"Ga": {"coordination": 4.0, "bond_A": 1.983, "bader_charge_e": 1.69}, "Sc": {"coordination": 4.6, "bond_A": 2.111, "bader_charge_e": 1.91}, "N": {"coordination": 4.1, "bond_A": 2.014, "bader_charge_e": -1.73}, "O": {"coordination": 3.2, "bond_A": 2.008, "bader_charge_e": -1.35}}}, "r²SCAN": {"a_A": 3.419, "c_A": 4.581}, "PBEsol": {"a_A": 3.419, "c_A": 4.555}, "LDA": {"a_A": 3.39, "c_A": 4.507}, "gap_eV": {"r²SCAN+rVV10": 2.09, "r²SCAN": 2.08, "PBEsol": 1.64, "LDA": 1.85, "HSE06": 2.88}, "last_filled_and_first_empty_levels'_shifts_from_the_wurtzite_phase_eV": {"HSE06": [0.09, -0.06]}}, "rock salt": {"search": "PET-MAD relaxed 251 starts, of which 251 kept this phase, and r²SCAN+rVV10 refined 18.", "r²SCAN+rVV10": {"a_A": 4.288, "volume_per_cation_site_A3": 19.71, "by_element": {"Ga": {"coordination": 5.8, "bond_A": 2.116, "bader_charge_e": 1.72}, "Sc": {"coordination": 5.9, "bond_A": 2.185, "bader_charge_e": 1.94}, "N": {"coordination": 5.8, "bond_A": 2.132, "bader_charge_e": -1.76}, "O": {"coordination": 4.8, "bond_A": 2.136, "bader_charge_e": -1.39}}}, "r²SCAN": {"a_A": 4.298}, "PBEsol": {"a_A": 4.291}, "LDA": {"a_A": 4.253}, "gap_eV": {"r²SCAN+rVV10": 2.65, "r²SCAN": 2.65, "PBEsol": 2.13, "LDA": 2.17, "HSE06": 3.43}, "last_filled_and_first_empty_levels'_shifts_from_the_wurtzite_phase_eV": {"HSE06": [-0.11, 0.29]}, "lowest_sites_found": [{"what": "cation vacancy", "bonded_sites": ["N", "N", "N", "O", "O", "O"]}, {"what": "O", "bonded_sites": ["Ga", "Ga", "Ga", "Ga", "Sc", "vacancy"], "nearest_vacancy_A": 2.1}, {"what": "O", "bonded_sites": ["Ga", "Ga", "Sc", "Sc", "Sc", "vacancy"], "nearest_vacancy_A": 2.1}, {"what": "O", "bonded_sites": ["Ga", "Ga", "Sc", "Sc", "Sc", "vacancy"], "nearest_vacancy_A": 2.1}]}, "zinc blende": {"search": "PET-MAD relaxed 251 starts, of which 251 kept this phase, and r²SCAN+rVV10 refined 5.", "r²SCAN+rVV10": {"a_A": 4.583, "volume_per_cation_site_A3": 24.06, "by_element": {"Ga": {"coordination": 4.0, "bond_A": 1.954, "bader_charge_e": 1.64}, "Sc": {"coordination": 4.0, "bond_A": 2.061, "bader_charge_e": 1.89}, "N": {"coordination": 3.9, "bond_A": 1.977, "bader_charge_e": -1.69}, "O": {"coordination": 3.0, "bond_A": 1.942, "bader_charge_e": -1.34}}}, "r²SCAN": {"a_A": 4.593}, "PBEsol": {"a_A": 4.586}, "LDA": {"a_A": 4.543}, "gap_eV": {"r²SCAN+rVV10": 1.93, "r²SCAN": 1.9, "PBEsol": 1.48, "LDA": 1.67, "HSE06": 2.76}, "last_filled_and_first_empty_levels'_shifts_from_the_wurtzite_phase_eV": {"HSE06": [0.05, -0.21]}, "lowest_sites_found": [{"what": "cation vacancy", "bonded_sites": ["N", "O", "O", "O"]}, {"what": "O", "bonded_sites": ["Ga", "Sc", "Sc", "vacancy"], "nearest_vacancy_A": 2.0}, {"what": "O", "bonded_sites": ["Ga", "Ga", "Ga", "vacancy"], "nearest_vacancy_A": 2.0}, {"what": "O", "bonded_sites": ["Ga", "Sc", "Sc", "vacancy"], "nearest_vacancy_A": 2.0}]}}, "r²SCAN+rVV10_structure_of_the_wurtzite_phase": {"cell_A": [[9.802, 0.0, 0.0], [0.0, 11.318, 0.0], [0.0, 0.0, 10.381]], "fractional_positions": {"Ga": "0.9995 0.0030 0.9997; 0.1646 0.2558 0.0008; 0.9993 0.1633 0.2503; 0.1623 0.4134 0.2466; 0.9937 0.0001 0.5021; 0.1551 0.2506 0.4950; 0.9920 0.1648 0.7523; 0.0064 0.4966 0.9979; 0.0010 0.6695 0.2534; 0.1586 0.9183 0.2549; 0.9948 0.4995 0.4995; 0.1583 0.7521 0.5037; 0.9907 0.6682 0.7490; 0.1602 0.9184 0.7484; 0.3311 0.1717 0.2590; 0.5048 0.4105 0.2562; 0.5079 0.2484 0.5014; 0.3314 0.4962 0.0084; 0.5020 0.7488 0.9982; 0.5058 0.9201 0.2553; 0.5072 0.7506 0.5051; 0.5022 0.9154 0.7488; 0.8374 0.2493 0.9994; 0.6693 0.1624 0.2551; 0.6724 0.9980 0.5036; 0.8336 0.2496 0.5022; 0.6733 0.1662 0.7490; 0.8370 0.4171 0.7541; 0.6684 0.5020 0.9987; 0.8372 0.7482 0.0003; 0.8367 0.9184 0.2521; 0.6746 0.5009 0.5059; 0.8328 0.7504 0.5019; 0.6731 0.6701 0.7533; 0.8363 0.9154 0.7503", "Sc": "0.1570 0.7487 0.9944; 0.3296 0.0005 0.0062; 0.5017 0.2541 0.0015; 0.3327 0.9966 0.4870; 0.3253 0.1667 0.7406; 0.5040 0.4187 0.7447; 0.3323 0.6729 0.2466; 0.3307 0.4969 0.4840; 0.3318 0.6652 0.7458; 0.6725 0.9969 0.9954; 0.8357 0.4134 0.2460; 0.6690 0.6693 0.2459", "N": "0.9995 0.0017 0.1890; 0.1638 0.2464 0.1943; 0.9946 0.1634 0.4392; 0.1494 0.4116 0.4389; 0.9959 0.0021 0.6899; 0.0013 0.1684 0.9391; 0.1702 0.4175 0.9595; 0.0068 0.5081 0.1896; 0.1574 0.7580 0.1932; 0.9972 0.6648 0.4432; 0.1502 0.9132 0.4419; 0.1525 0.7523 0.6937; 0.9871 0.6563 0.9330; 0.1577 0.9221 0.9354; 0.3319 0.0024 0.2146; 0.5017 0.2450 0.2032; 0.3310 0.1799 0.4503; 0.5158 0.4124 0.4464; 0.3321 0.9887 0.6896; 0.5098 0.2437 0.6897; 0.3263 0.1713 0.9401; 0.5007 0.4275 0.9432; 0.3363 0.4908 0.2088; 0.5018 0.7627 0.1853; 0.3320 0.6789 0.4506; 0.5150 0.9119 0.4425; 0.5110 0.7518 0.6926; 0.3382 0.6615 0.9499; 0.4984 0.9100 0.9358; 0.6695 0.9999 0.1966; 0.8338 0.2384 0.1873; 0.6707 0.1631 0.4443; 0.8334 0.4145 0.4471; 0.6706 0.9999 0.6941; 0.8365 0.2533 0.6907; 0.6765 0.1708 0.9352; 0.8363 0.4157 0.9433; 0.6597 0.4953 0.1861; 0.8442 0.7564 0.1882; 0.6691 0.6646 0.4465; 0.8337 0.9149 0.4412; 0.6803 0.5066 0.6942; 0.8324 0.7536 0.6893; 0.6701 0.6683 0.9442; 0.8460 0.9100 0.9371", "O": "0.1489 0.2319 0.6767; 0.9809 0.5112 0.6827; 0.3455 0.5043 0.6744"}}, "run_times": ["one phase's search with PET-MAD, and its r²SCAN+rVV10 relaxations in our DFT code, 6 runs (95 atoms): 524 to 2,112 s each on 8 vCPUs (AMD EPYC).", "one route's r²SCAN+rVV10 relaxations and elastic bands in our DFT code, with starts and steps from PET-MAD (95 atoms): 755 s on 8 vCPUs (AMD EPYC).", "r²SCAN+rVV10 single points in our DFT code, with a search for lower electronic states and Bader charges (95 atoms): 620 s on 16 vCPUs (AMD EPYC).", "the phases, bands and saddle relaxed again in r²SCAN, in our DFT code, with steps from PET-MAD (95 atoms): 763 s on 8 vCPUs (AMD EPYC).", "r²SCAN single points in our DFT code, with a search for lower electronic states (95 atoms): 312 s on 16 vCPUs (AMD EPYC).", "the phases, bands and saddle relaxed again in PBEsol, in our DFT code, with steps from PET-MAD (95 atoms): 398 s on 8 vCPUs (AMD EPYC).", "PBEsol single points in our DFT code, with a search for lower electronic states (95 atoms): 61 s on 16 vCPUs (AMD EPYC).", "the phases, bands and saddle relaxed again in LDA, in our DFT code, with steps from PET-MAD (95 atoms): 487 s on 8 vCPUs (Intel Xeon).", "LDA single points in our DFT code, with a search for lower electronic states (95 atoms): 57 s on 16 vCPUs (AMD EPYC).", "HSE06 single points in our DFT code, with a search for lower electronic states (95 atoms): 41 s on one H200."]}